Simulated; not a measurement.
{"formula": "Ga4Se3S", "space_group": "P6_3mc", "property": "spin–orbit splittings at the band edges", "method": {"name": "r²SCAN with spin–orbit coupling", "program": "dft", "known_error": "In our tests on 11 semiconductors with no atom heavier than tellurium, r²SCAN's split-off energies were typically 5% under the measured ones (in Carrier and Wei, arXiv:cond-mat/0403409), while its gaps are usually too narrow, and its spin splittings have had only one test against measurement (Sakano et al., arXiv:1205.3005)."}, "notes": ["The bands, and so the gap, were made self-consistent with spin–orbit coupling, with no atom moved.", "The remaining notes are on the crystal's structure and ground state.", "The gap in r²SCAN+rVV10 is typically 20 to 30% too narrow, by our tests."], "structure": {"cell": {"a": 3.712, "c": 31.907}, "sites": [["Ga", "2a", 0, 0, 0], ["Ga", "2a", 0, 0, 0.0763], ["Ga", "2b", "1/3", "2/3", 0.2467], ["Ga", "2b", "1/3", "2/3", 0.3228], ["Se", "2a", 0, 0, 0.2098], ["Se", "2a", 0, 0, 0.3597], ["Se", "2b", "1/3", "2/3", 0.9632], ["S", "2b", "1/3", "2/3", 0.108]], "relaxed_in": "r²SCAN+rVV10", "starting_structure": "a calculated one, made by putting other elements into a structure from the Materials Project or the Crystallography Open Database and relaxing it with the learned potential PET-OMat"}, "values": {"r²SCAN_gap_without_the_coupling_eV": 1.57, "r²SCAN_gap_with_the_coupling_eV": 1.55, "valence_top_at": "Γ", "conduction_bottom_at": "Γ", "valence_spin_splitting_meV": 0, "valence_spin_splitting_coefficient_α_eV_Å": "under 0.05", "conduction_spin_splitting_meV": 0, "conduction_spin_splitting_coefficient_α_eV_Å": 0.14}, "ground_state": {"method": "r²SCAN+rVV10", "program": "dft", "energy_above_hull_meV_per_atom": 8, "magnetic_order": "none"}, "notes_on_the_results": {"notes": ["Without the coupling, neither edge is a threefold level that lies clear of the other bands, so no split-off energy is given.", "Spins at the valence edge: the band's two branches lie within 1 meV of each other. Near Γ they have no splitting that is linear in k, or one with a coefficient under 0.05 eV Å. The fit gives about 0.025, which is too small to be resolved here.", "Spins at the conduction edge: the band's two branches lie within 1 meV of each other. Near Γ they part by 2αk, with a linear coefficient α of 0.14 eV Å across [0 0 1] and next to nothing along it. The spins circle round the point at right angles to k, in Rashba's pattern. Their component along any one axis makes up at most 50% of their squared length, with each direction of k weighted by its splitting squared. Rashba's pattern makes up 100% of the spins' squared length, with the same weights."]}, "run_times": {"this_property": ["r²SCAN single point, 2 runs (16 atoms): 29 s (36 k-points) and 29 s (200 k-points) on 4 vCPUs (AMD EPYC).", "r²SCAN single point with band energies, 3 runs (16 atoms, 36 k-points): from 14 s (bands at 10 k-points) to 38 s (bands at 42 k-points) on 4 vCPUs, summing to 86 s.", "r²SCAN+SOC single point with band energies (16 atoms, 36 k-points, with a search for the band edges over many further k-points): 74 s on 16 vCPUs (AMD EPYC).", "Together these used 29 vCPU-minutes."]}}